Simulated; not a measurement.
{"formula": "Y5Pt2Sb", "space_group": "I4/mcm", "property": "surface energy and work function", "of": {"face": "(0 0 1)", "terminations": ["Sb, with 2 Y at 1.51 Å beneath it as cut", "2 Y, with YPt2 at 1.88 Å beneath it as cut"]}, "method": {"name": "r²SCAN on a slab", "program": "dft", "known_error": "In our r²SCAN tests, work functions were 0.2 eV too low on average and up to 0.7 (37 faces of 16 crystals), and five elements' mean surface energies within 21% of measurement; compounds' are untested."}, "notes": ["The surface stress is rough: in our test on one face of a metal, it went from 0.8 to 1.9 N/m with the mesh and the thickness.", "The cut breaks 16.5 Y–Sb (3.30 to 3.39 Å) and 6.6 Y–Y (3.65 Å) bonds per nm², for the two new faces together.", "The slab's two sides differ, so its energy and stress are their means, and any pair of numbers is in the order of the terminations.", "The slab is bare and stoichiometric. A learned potential (PET-OMat) chose its cut and starting positions, from which r²SCAN relaxed it, with its middle held. A reconstruction may have been missed, and no other thickness was tried.", "The values leave out spin–orbit coupling."], "structure": {"cell": {"a": 7.785, "c": 13.557}, "sites": [["Y", "4c", 0, 0, 0], ["Y", "16l", 0.1566, 0.6566, 0.1386], ["Pt", "8h", 0.3615, 0.8615, 0], ["Sb", "4a", 0, 0, 0.25]], "relaxed_in": "r²SCAN", "starting_structure": "a calculated one from the Materials Project", "slab": {"atoms": 32, "thickness_A": 13.6, "surface_cell": {"a": 7.78, "b": 7.78, "gamma": 90.0}}}, "values": {"mean_surface_energy_J_per_m2": 0.86, "work_function_eV": [4.46, 2.99], "mean_tensile_surface_stress_averaged_over_directions_N_per_m": -0.1, "outer_atoms_move_out_from_slab_middle_A": [{"Sb": -0.22}, {"Y": -0.11}]}, "ground_state": {"method": "r²SCAN", "program": "dft", "energy_above_hull_meV_per_atom": 11, "magnetic_order": "none"}, "notes_on_the_results": {"notes": ["Another cut of this face gives 0.84 J/m²."]}, "run_times": {"this_property": ["The learned potential PET-OMat, first guess at the structure, which DFT may not use (16 atoms): 9 s on 4 vCPUs (Intel Xeon).", "The learned potential PET-OMat, screening and relaxations of candidate slabs, 3 runs (at most 112 atoms): from 54 s (1 face) to 3.4 min (13 faces) on 16 vCPUs, summing to 5.2 min.", "r²SCAN relaxation in a fixed cell, 7 runs (cell with vacuum): from 31 s (32 atoms, 25 k-points, 5 steps) to 2.2 min (64 atoms, 15 k-points, 5 steps) on 16 vCPUs, summing to 8.6 min.", "r²SCAN single point, 12 runs: from 28 s (32 atoms, 49 k-points, cell with vacuum) to 3.3 min (64 atoms, 28 k-points, cell with vacuum) on 16 vCPUs, summing to 15 min.", "Together these used 7.7 vCPU-hours.", "These runs were for 7 cuts of its faces together."]}}